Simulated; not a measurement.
{"formula": "LaIr", "space_group": "Cmcm", "property": "plasma frequency and Fermi velocity", "method": {"name": "r²SCAN", "program": "The DFT code and BoltzTraP2 26.3.1", "known_error": "In our tests on 28 metals, its plasma frequencies missed the measured ones by 13% in the median and were mostly too high, most of all in the magnets Fe and FeSn, at 1.7 and 2.6 times the measured."}, "notes": ["BoltzTraP2 interpolated the bands from 13728 irreducible k-points. The sums over the Fermi surface are at 300 K, without spin–orbit coupling. The plasma frequency is Drude's, unscreened. All electrons are taken to have one mean free path λ, which isn't calculated. Correlations that make electrons heavier are left out."], "values": {"plasma_frequency_eV": 2.05, "rms_fermi_velocity_1e5_m_per_s": 4.62, "resistivity_times_mean_free_path_1e-16_ohm_m2": 59.8, "lowest_plasma_frequency_eV": 1.42, "highest_plasma_frequency_eV": 2.86, "resistivity_times_mean_free_path_along_best_axis_1e-16_ohm_m2": 34.4, "resistivity_times_mean_free_path_along_worst_axis_1e-16_ohm_m2": 104}, "structure": {"cell": {"a": 4.064, "b": 11.296, "c": 4.182}, "sites": [["La", "4c", 0, 0.1419, 0.25], ["Ir", "4c", 0, 0.418, 0.25]], "relaxed_in": "r²SCAN", "starting_structure": "a calculated one from the Alexandria database"}, "ground_state": {"method": "r²SCAN", "program": "dft", "energy_above_hull_meV_per_atom": 61, "magnetic_order": "none"}, "notes_on_the_results": {"notes": ["The plasma frequency is 2.86 eV along c, 1.54 along a and 1.42 along b, with a root mean square of 2.05. On their own k-mesh, these sums have 0.18 states per eV and atom at the Fermi level.", "The resistivity times λ is 34.4 × 10⁻¹⁶ Ω m² along c, 87.9 along a and 104 along b, with a harmonic mean of 59.8.", "The remaining notes are on the crystal's structure and ground state.", "The crystal lies 61 meV per atom above another structure of this formula, one from Alexandria in space group P6_3/mmc."]}, "run_times": {"this_property": ["r²SCAN single point with band energies, 7 runs (4 atoms, 480 k-points): from 8 s (bands at 149 k-points) to 29 s (bands at 320 k-points) on 4 vCPUs, summing to 2.1 min.", "r²SCAN single point with band energies, 11 runs (4 atoms, 480 k-points): from 10 s (bands at 2,288 k-points) to 25 s (bands at 864 k-points) on 16 vCPUs, summing to 2.8 min.", "BoltzTraP2, band interpolation and Boltzmann transport, 4 runs (4 atoms, 4 bands): from 3 s (149 irreducible k-points) to 35 s (2,412 irreducible k-points) on 4 vCPUs (AMD EPYC), summing to 49 s.", "BoltzTraP2, band interpolation and Boltzmann transport, 2 runs (4 atoms, 4 bands): 1.9 min (6,380 irreducible k-points) and 12 min (13,728 irreducible k-points) on 32 vCPUs.", "Together these used 8.4 vCPU-hours."]}}